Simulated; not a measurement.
{"formula": "Hf6Ru5Ir", "space_group": "Immm", "property": "plasma frequency and Fermi velocity", "method": {"name": "r²SCAN", "program": "The DFT code and BoltzTraP2 26.3.1", "known_error": "In our tests on 28 metals, its plasma frequencies missed the measured ones by 13% in the median and were mostly too high, most of all in the magnets Fe and FeSn, at 1.7 and 2.6 times the measured."}, "notes": ["BoltzTraP2 interpolated the bands from 9786 irreducible k-points. The sums over the Fermi surface are at 300 K, without spin–orbit coupling. The plasma frequency is Drude's, unscreened. All electrons are taken to have one mean free path λ, which isn't calculated. Correlations that make electrons heavier are left out."], "values": {"plasma_frequency_eV": 4.04, "rms_fermi_velocity_1e5_m_per_s": 5.56, "resistivity_times_mean_free_path_1e-16_ohm_m2": 18.3, "lowest_plasma_frequency_eV": 3.84, "highest_plasma_frequency_eV": 4.32, "resistivity_times_mean_free_path_along_best_axis_1e-16_ohm_m2": 15.2, "resistivity_times_mean_free_path_along_worst_axis_1e-16_ohm_m2": 21.0}, "structure": {"cell": {"a": 4.565, "b": 6.492, "c": 13.695}, "sites": [["Hf", "4g", 0, 0.2475, 0], ["Hf", "8l", 0, 0.2512, 0.3326], ["Ru", "2b", 0, 0.5, 0.5], ["Ru", "4i", 0, 0, 0.1668], ["Ru", "4j", 0.5, 0, 0.3339], ["Ir", "2c", 0.5, 0.5, 0]], "relaxed_in": "r²SCAN", "starting_structure": "a calculated one from the Alexandria database"}, "ground_state": {"method": "r²SCAN", "program": "dft", "energy_above_hull_meV_per_atom": 16, "magnetic_order": "none"}, "notes_on_the_results": {"notes": ["The plasma frequency is 4.32 eV along b, 3.94 along a and 3.84 along c, with a root mean square of 4.04. On their own k-mesh, these sums have 0.34 states per eV and atom at the Fermi level.", "The resistivity times λ is 15.2 × 10⁻¹⁶ Ω m² along b, 19.8 along a and 21.0 along c, with a harmonic mean of 18.3."]}, "run_times": {"this_property": ["r²SCAN single point with band energies, 24 runs (12 atoms, 240 k-points): from 14 s (bands at 66 k-points) to 72 s (bands at 979 k-points) on 16 vCPUs, summing to 14 min.", "BoltzTraP2, band interpolation and Boltzmann transport, 4 runs (12 atoms): from 4 s (9 bands, 66 irreducible k-points) to 11 s (10 bands, 1,178 irreducible k-points) on 4 vCPUs (Intel Xeon), summing to 27 s.", "BoltzTraP2, band interpolation and Boltzmann transport, 2 runs (12 atoms, 10 bands): 35 s (3,306 irreducible k-points) and 6.9 min (9,786 irreducible k-points) on 32 vCPUs.", "Together these used 7.7 vCPU-hours."]}}